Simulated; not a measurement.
{"formula": "GaNb4S8", "space_group": "F-43m", "property": "relaxed structure and ground state", "method": {"name": "B3LYP", "program": "dft", "in_general": "The crystal is relaxed with density functional theory in a plane-wave PAW code, using B3LYP, a hybrid functional that was fitted to molecules, with a fifth of exact exchange, with spin. DFT starts from a learned potential's guess (PET-MAD or PET-OMat) where that lies near the starting structure, and from the starting structure too where the guess goes far. A few collinear magnetic orders are tried wherever a moment survives, and the relaxation keeps the starting symmetry unless such an order lowers it. All this is at 0 K, for perfectly ordered crystals, without zero-point energy, spin–orbit coupling, a Hubbard U or long-range dispersion forces. Here r²SCAN relaxes each crystal first and searches its magnetic orders. B3LYP then relaxes it again on a coarser k-mesh, and its energy is corrected to the usual mesh by the change that r²SCAN shows between the two. In HSE06, where we tested it, that leaves an error of about 2 meV per atom in an insulator, and up to 20 in a metal. Where both functionals give a crystal no moments and a gap of over 0.15 eV, and r²SCAN shows that the coarser mesh displaces its structure, that is corrected in the same way."}, "notes": ["B3LYP began from r²SCAN's result, and ran on a coarser k-mesh. Its energy is corrected to the usual mesh by the change that r²SCAN shows between the two, which in a metal leaves it uncertain by 5 to 20 meV per atom."], "structure": {"cell": {"a": 10.161}, "sites": [["Ga", "4a", 0, 0, 0], ["Nb", "16e", 0.3952, 0.3952, 0.3952], ["S", "16e", 0.1327, 0.1327, 0.1327], ["S", "16e", 0.6303, 0.6303, 0.6303]], "relaxed_in": "B3LYP", "starting_structure": "a measured one from the Crystallography Open Database", "before_relaxation": {"space_group": "F-43m", "cell": {"a": 9.985}, "sites": [["Ga", "4a", 0, 0, 0], ["Nb", "16e", 0.3946, 0.3946, 0.3946], ["S", "16e", 0.1329, 0.1329, 0.1329], ["S", "16e", 0.6328, 0.6328, 0.6328]]}}, "values": {"volume_Å3_per_atom": 20.17, "density_g_per_cm3": 4.42, "formation_energy_eV_per_atom": -1.157, "band_gap_eV": 0.0, "magnetic_order": "none"}, "measured": ["Measured at 293 K: a = 9.985 Å (Pocha et al., Journal of the American Chemical Society, 2005; COD 4100183). The relaxed volume is 5.4% larger. In the measured cell, the relaxed fractional coordinates put every atom within 0.05 Å of its measured place."], "notes_on_the_results": {"notes": ["Relaxed GaNb₄S₈: space group F-43m, 13 atoms in the primitive cell, 20.17 Å³ per atom, 4.42 g/cm³", "Neighbours: Ga has 4 S at 2.34 Å [GaS₄ tetrahedron]. Nb has 6 S (3 at 2.42 and 3 at 2.70 Å) and 3 Nb at 3.01 Å [NbS₆ octahedron, uneven bonds, angles 77 to 102°]. S1 has 1 Ga at 2.34 Å and 3 Nb at 2.70 Å. S2 has 3 Nb at 2.42 Å.", "Formation energy: −1.157 eV per atom, from α-Ga (space group Cmce), bcc Nb (space group Im-3m) and orthorhombic S₈ (space group Fddd).", "Magnetism: no moments. No lower state with moments came from a search in r²SCAN, or from a start with high spins in B3LYP.", "r²SCAN had relaxed the crystal to 19.42 Å³ per atom.", "Band gap (B3LYP): none, so it is a metal."]}, "run_times": {"this_calculation": ["r²SCAN single point, 10 runs (13 atoms): from 6 s (128 k-points, light settings) to 30 s (4×4×4 k-mesh, spin-polarised) on 4 vCPUs, summing to 2.4 min.", "r²SCAN single point, 3 runs (26 atoms, 64 k-points, spin-polarised, light settings): 10 to 16 s each on 16 vCPUs (AMD EPYC), summing to 42 s.", "r²SCAN relaxation (13 atoms, 6×6×6 k-mesh, 4 steps): 9 s on 16 vCPUs (AMD EPYC).", "B3LYP single point, 4 runs (13 atoms, 4×4×4 k-mesh): from 60 s to 1.9 min on 16 vCPUs, summing to 5.4 min.", "PBEsol+U single point (13 atoms, 2×2×2 k-mesh, spin-polarised): 5 s on 4 vCPUs (AMD EPYC).", "B3LYP relaxation (13 atoms, 4×4×4 k-mesh, 6 steps): 3.5 min on 16 vCPUs (Intel Xeon).", "Together these used 2.8 vCPU-hours."]}}